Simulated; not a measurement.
{"formula": "Ga2AsP", "space_group": "P-4m2", "property": "core-level binding energy in X-ray photoemission", "of": {"line": "P 2p3/2"}, "method": {"name": "HSE06 without the valence electrons' spin–orbit coupling, with a core electron taken out of one atom in a supercell of 32 atoms, and the valence electrons relaxed (ΔSCF)", "program": "dft", "known_error": "In our tests without moments, this calculation in HSE06 missed 25 measured lines of B to Ti by 0.45 eV on average, mostly on the low side."}, "notes": ["The hole leaves the supercell charged. The DFT code adds 0.23 eV for its periodic images, with the electrons' permittivity of 10.3 that it gives in r²SCAN.", "Counted from the valence band's top, an energy tells as much of that top as of the atom's charge, and a spectrum that is counted from the Fermi level would lie higher.", "The energies are the calculation's own, with no measured line to set their scale. In the supercell, the DFT code's search for a lower state of the electrons was off. Satellites, vibrations and surfaces are left out.", "The remaining notes are on the crystal's structure and ground state.", "The gap in r²SCAN is typically 20 to 30% too narrow, by our tests."], "structure": {"cell": {"a": 3.929, "c": 5.559}, "sites": [["Ga", "2g", 0, 0.5, 0.2585], ["As", "1a", 0, 0, 0], ["P", "1c", 0.5, 0.5, 0.5]], "relaxed_in": "r²SCAN", "starting_structure": "an ordered model of a disordered alloy, made by putting other elements into a structure from the Materials Project or the Crystallography Open Database and relaxing it with the learned potential PET-OMat"}, "values": {"binding_energy_from_the_valence_band_top_eV": 128.19, "counted_from": "the valence band's top"}, "ground_state": {"method": "r²SCAN", "program": "dft", "energy_above_hull_meV_per_atom": 8, "magnetic_order": "none"}, "notes_on_the_results": {"notes": ["The same calculation in plain r²SCAN gives 130.26 eV. Part of that difference is the core's own, and alike in all of the element's crystals."]}, "run_times": {"this_property": ["HSE06 single point (4 atoms, 128 k-points): 9 s on 16 vCPUs (AMD EPYC).", "r²SCAN DFPT permittivity and Born charges with their ground state (4 atoms, 216 k-points, 1,728-point k-mesh for the density and further k-points of its own for the field's response): 70 s on 4 vCPUs (AMD EPYC).", "pydefect, image-charge correction: 3 s on 4 vCPUs (AMD EPYC).", "HSE06 ΔSCF core-level binding energy from a ground state and a spin-polarised core-hole run (32 atoms, 16 k-points): 14 min on 16 vCPUs (AMD EPYC).", "r²SCAN single point (4 atoms, 128 k-points): 4 s on 4 vCPUs (AMD EPYC).", "r²SCAN ΔSCF core-level binding energy from a ground state and a spin-polarised core-hole run (32 atoms, 16 k-points): 33 s on 16 vCPUs (AMD EPYC).", "Together these used 3.9 vCPU-hours."]}}